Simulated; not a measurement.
{"material": "AgTa₀.₅Nb₀.₅O₃/PbGeO₃ on PbGeO₃(001)", "family": "junctions of perovskite oxides", "design": {"substrate": "PbGeO3", "face": "001", "first": "AgTa0.5Nb0.5O3", "second": "PbGeO3"}, "junction": "AgTa₀.₅Nb₀.₅O₃/PbGeO₃ on PbGeO₃(001)", "structure": "perovskite", "substrate": "PbGeO₃", "face": "(001)", "method": {"program": "dft", "version": "0.2.0 for most permittivities and relaxations of superlattices", "settings": "PAW at 520 eV. Each layer is relaxed in r²SCAN as a strained bulk crystal. Its band edges are those of a dielectric-dependent hybrid, which is PBE0 with its share of exact exchange set once to the inverse of the layer's electronic permittivity in r²SCAN. r²SCAN adds the shifts from a finer k-mesh and from spin–orbit coupling. The potentials at the atoms of an r²SCAN superlattice line up the two layers, whose middles are held while the interfaces relax, and the barriers are the mean of its two interfaces'."}, "check_against_measurements": {"summary": "The barrier for holes was compared with five measured junctions (Schafranek et al., 2011; Treske et al., 2015; Baniecki et al., 2017; Kim et al., 2019; Hoffmann et al., 2026), which are too few for a verdict. Two of the five are photoemission values that their authors think 0.3 and 0.4 eV too small, and two more junctions were left out since laboratories disagree. Its mean error was 0.58 eV in a value, more than the measured values' mean size of 0.34 eV, and 0.43 eV in a change between two junctions, which beats predicting no change (0.73 eV) only through one of the five. Two barriers calculated as 1.1 eV were measured as 0.16 and 0.30 eV, and one calculated as −0.54 eV as 0.15 eV. HSE06, which hadn't been chosen beforehand, did better on the same five, with 0.37 eV in a value and 0.16 eV in a change. The barrier for electrons did worse than predicting no change, with a mean error of 1.2 eV on six junctions, whose values were derived from valence offsets and gaps, or from tunnelling fits that their authors call underestimates (Kim et al., 2017 and 2019; Cho et al., 2021). Alloys and the gaps are unchecked.", "properties": {"barrier for holes": {"bar": "missed, with too few cases, an error in a change of 0.43 eV, against a bar of 0.35 and 0.73 for predicting no change, and an error in a value of 0.58 eV, against a bar of 0.17", "least_change_taken_as_resolved": "0.75 eV"}}, "failed": {"barrier for electrons": "an error in a change of 0.83 eV, against a bar of 0.13 and 0.27 for predicting no change"}}, "warnings": "An alloy is one small ordered cell, the interfaces are undoped, and the atoms don't vibrate. Whether a layer could be grown, or would relax its strain, separate or take another structure, is untested. Each bulk layer keeps a centre of inversion, so a ferroelectric is calculated unpolarised. The superlattice's free planes can polarise. In five junctions with a titanate, barring their moves in the plane changed the r²SCAN line-up by up to 0.05 eV. Relaxed in the DFT code's r²SCAN, eleven alloys' lattice constants lay from 0.1% below to 0.8% above the interpolated ones, so an alloy's strains can be out by that much. Two B cations in equal amounts are in rock-salt order, whose gap may be far from a random alloy's. The layers share an AO plane at one interface and a BO₂ plane at the other, and the barriers are the mean of the two. Those planes leave no charge even where the cations' valences differ, so any electron gas is left out.", "definitions": "The barrier for electrons is the second layer's conduction edge less the first's, and that for holes is the first's valence edge less the second's. Of the four methods, the last is the result, and the only one that the check against measurements speaks of. The substrate only sets the lattice in the plane. Strain is positive under tension, against a lattice that in an alloy is interpolated linearly between calculated ones.", "barriers_from_the_first_layer_into_the_second_eV": {"r²SCAN": {"electrons": -1.576, "holes": 0.135}, "HSE06": {"electrons": -1.605, "holes": -0.178}, "dielectric-dependent hybrid": {"electrons": -1.671, "holes": 0.021}, "that hybrid with spin–orbit coupling": {"electrons": -1.691, "holes": 0.084}}, "calculated_alignment": "between straddling and staggered, as one barrier is under 0.1 eV", "layers": [{"material": "AgTa₀.₅Nb₀.₅O₃", "is_an_ordered_model_of_an_alloy": true, "strains_along_the_cell_vectors_in_the_plane_percent": [-2.21, -2.21], "principal_strains_in_the_plane_percent": [-2.21, -2.21], "strain_along_the_growth_percent": 1.61, "mean_bonds_A": {"Ta–O": 1.98, "Nb–O": 1.982}, "mean_B_O_B_angles_degrees": {"in the plane": 154.7, "across the plane": 168.2}, "electronic_permittivity_r2scan": 6.68, "share_of_exact_exchange": 0.15, "orbitals_of_the_edges_r2scan": {"valence": {"O 2p": 0.413, "Ag 4d": 0.586}, "conduction": {"Ta 5d": 0.41, "Nb 4d": 0.581}}, "gap_eV": {"r²SCAN": 1.596, "HSE06": 2.644, "dielectric-dependent hybrid": 2.501, "that hybrid with spin–orbit coupling": 2.432}, "structure_before_relaxing_A": {"symbols": ["O", "O", "O", "O", "O", "O", "O", "O", "O", "O", "O", "O", "Ta", "Nb", "Nb", "Ta", "Ag", "Ag", "Ag", "Ag"], "cell": [[5.431, 0.0, 0.0], [0.0, 5.431, 0.0], [0.0, 0.0, 7.96126]], "positions": [[1.221975, 1.493525, -0.19902], [3.937475, 1.221975, 0.19902], [1.493525, 4.209025, -0.19902], [4.209025, 3.937475, 0.19902], [0.271566, 0.0, 1.990315], [2.443934, 2.7155, 1.990315], [1.221975, 1.493525, 4.17965], [3.937475, 1.221975, 3.78161], [1.493525, 4.209025, 4.17965], [4.209025, 3.937475, 3.78161], [-0.271566, 0.0, 5.970945], [2.987066, 2.7155, 5.970945], [0.0, 0.0, 0.0], [2.7155, 2.7155, 0.0], [0.0, 0.0, 3.98063], [2.7155, 2.7155, 3.98063], [2.7155, 0.0, 1.990315], [0.0, 2.7155, 1.990315], [2.7155, 0.0, 5.970945], [0.0, 2.7155, 5.970945]]}, "structure_after_relaxing_A": {"symbols": ["O", "O", "O", "O", "O", "O", "O", "O", "O", "O", "O", "O", "Ta", "Nb", "Nb", "Ta", "Ag", "Ag", "Ag", "Ag"], "cell": [[5.431, 0.0, 0.0], [0.0, 5.431, 0.0], [-0.002912, 0.0, 7.981562]], "positions": [[1.06837, 1.643556, 7.830654], [3.78626, 1.072802, 0.149937], [1.641828, 4.358198, 7.831625], [4.359717, 3.787444, 0.150908], [0.199185, 0.051213, 1.990878], [2.514859, 2.766713, 1.999903], [1.069303, 1.642698, 4.140718], [3.785327, 1.071944, 3.839873], [1.642761, 4.359056, 4.141689], [4.358784, 3.788302, 3.840844], [5.228902, -0.051213, 5.990684], [2.913229, 2.664287, 5.981659], [0.0, 0.0, 0.0], [2.7155, 2.7155, 0.0], [-0.001456, 0.0, 3.990781], [2.714044, 2.7155, 3.990781], [2.710016, -0.048651, 1.995072], [0.004028, 2.666849, 1.995709], [2.718072, 0.048651, 5.98649], [-0.00694, 2.764151, 5.985853]]}}, {"material": "PbGeO₃", "is_an_ordered_model_of_an_alloy": false, "strains_along_the_cell_vectors_in_the_plane_percent": [0.0, 0.0], "principal_strains_in_the_plane_percent": [-0.0, -0.0], "strain_along_the_growth_percent": -0.01, "mean_bonds_A": {"Ge–O": 1.92}, "mean_B_O_B_angles_degrees": {"in the plane": 179.7, "across the plane": 179.7}, "electronic_permittivity_r2scan": 6.1, "share_of_exact_exchange": 0.164, "orbitals_of_the_edges_r2scan": {"valence": {"O 2p": 0.606, "Ge 4p": 0.013, "Pb 6s": 0.376}, "conduction": {"O 2s": 0.262, "Ge 4s": 0.735}}, "gap_eV": {"r²SCAN": 0.155, "HSE06": 0.862, "dielectric-dependent hybrid": 0.851, "that hybrid with spin–orbit coupling": 0.824}, "structure_before_relaxing_A": {"symbols": ["O", "O", "O", "O", "O", "O", "O", "O", "O", "O", "O", "O", "Ge", "Ge", "Ge", "Ge", "Pb", "Pb", "Pb", "Pb"], "cell": [[5.431, 0.0, 0.0], [0.0, 5.431, 0.0], [0.0, 0.0, 7.681]], "positions": [[1.221975, 1.493525, -0.192015], [3.937475, 1.221975, 0.192015], [1.493525, 4.209025, -0.192015], [4.209025, 3.937475, 0.192015], [0.271564, 0.0, 1.92025], [2.443936, 2.7155, 1.92025], [1.221975, 1.493525, 4.032515], [3.937475, 1.221975, 3.648485], [1.493525, 4.209025, 4.032515], [4.209025, 3.937475, 3.648485], [-0.271564, 0.0, 5.76075], [2.987064, 2.7155, 5.76075], [0.0, 0.0, 0.0], [2.7155, 2.7155, 0.0], [0.0, 0.0, 3.8405], [2.7155, 2.7155, 3.8405], [2.7155, 0.0, 1.92025], [0.0, 2.7155, 1.92025], [2.7155, 0.0, 5.76075], [0.0, 2.7155, 5.76075]]}, "structure_after_relaxing_A": {"symbols": ["O", "O", "O", "O", "O", "O", "O", "O", "O", "O", "O", "O", "Ge", "Ge", "Ge", "Ge", "Pb", "Pb", "Pb", "Pb"], "cell": [[5.431, 0.0, 0.0], [0.0, 5.431, 0.0], [0.0, 0.0, 7.680374]], "positions": [[1.356601, 1.358948, 7.676482], [4.072101, 1.356552, 0.003892], [1.358899, 4.074448, 7.676482], [4.074399, 4.072052, 0.003892], [0.005403, 0.000157, 1.920093], [2.710097, 2.715657, 1.920093], [1.356601, 1.358948, 3.844079], [4.072101, 1.356552, 3.836295], [1.358899, 4.074448, 3.844079], [4.074399, 4.072052, 3.836295], [5.425597, -0.000157, 5.76028], [2.720903, 2.715343, 5.76028], [-0.0, 0.0, 0.0], [2.7155, 2.7155, 0.0], [-0.0, 0.0, 3.840187], [2.7155, 2.7155, 3.840187], [2.71543, 0.000475, 1.920093], [7e-05, 2.715975, 1.920093], [2.71557, -0.000475, 5.76028], [-7e-05, 2.715025, 5.76028]]}}], "superlattice": {"thicknesses_A": {"AgTa₀.₅Nb₀.₅O₃": 21.9, "PbGeO₃": 25.0}, "atoms_held": [1, 3, 6, 8, 11, 14, 17, 20, 23, 26, 29, 31, 34, 36, 39, 42, 45, 48, 51, 53, 56, 59, 63, 66, 70, 73, 76, 79, 82, 85, 89, 92, 95, 98, 102, 105, 108, 111, 115, 118], "structure_before_relaxing_A": {"symbols": ["O", "O", "O", "O", "O", "O", "O", "O", "O", "O", "O", "O", "O", "O", "O", "O", "O", "O", "O", "O", "O", "O", "O", "O", "O", "O", "O", "O", "O", "O", "O", "O", "O", "Ta", "Ta", "Ta", "Nb", "Nb", "Nb", "Nb", "Nb", "Ta", "Ta", "Ta", "Ag", "Ag", "Ag", "Ag", "Ag", "Ag", "Ag", "Ag", "Ag", "Ag", "Ag", "O", "O", "O", "O", "O", "O", "O", "O", "O", "O", "O", "O", "O", "O", "O", "O", "O", "O", "O", "O", "O", "O", "O", "O", "O", "O", "O", "O", "O", "O", "O", "O", "O", "O", "O", "O", "O", "O", "O", "Ge", "Ge", "Ge", "Ge", "Ge", "Ge", "Ge", "Ge", "Ge", "Ge", "Ge", "Ge", "Ge", "Pb", "Pb", "Pb", "Pb", "Pb", "Pb", "Pb", "Pb", "Pb", "Pb", "Pb", "Pb", "Pb"], "cell": [[5.431, 0.0, 0.0], [0.0, 5.431, 0.0], [-0.008008, 0.0, 46.910511]], "positions": [[1.063274, 1.643556, 46.759603], [1.06837, 1.643556, 7.830654], [1.065458, 1.643556, 15.812216], [3.783348, 1.072802, 8.131499], [3.780436, 1.072802, 16.113061], [1.636732, 4.358198, 46.760574], [1.641828, 4.358198, 7.831625], [1.638916, 4.358198, 15.813187], [4.356805, 3.787444, 8.13247], [4.353893, 3.787444, 16.114032], [0.199185, 0.051213, 1.990878], [0.196273, 0.051213, 9.97244], [0.193361, 0.051213, 17.954002], [2.514859, 2.766713, 1.999903], [2.511947, 2.766713, 9.981465], [2.509035, 2.766713, 17.963027], [1.069303, 1.642698, 4.140718], [1.066391, 1.642698, 12.12228], [1.063479, 1.642698, 20.103842], [3.785327, 1.071944, 3.839873], [3.782415, 1.071944, 11.821435], [3.779503, 1.071944, 19.802997], [1.642761, 4.359056, 4.141689], [1.639849, 4.359056, 12.123251], [1.636937, 4.359056, 20.104813], [4.358784, 3.788302, 3.840844], [4.355872, 3.788302, 11.822406], [4.35296, 3.788302, 19.803968], [5.228902, 5.379787, 5.990684], [5.22599, 5.379787, 13.972246], [2.913229, 2.664287, 5.981659], [2.910317, 2.664287, 13.963221], [2.907405, 2.664287, 21.944783], [0.0, 0.0, 0.0], [5.428088, 0.0, 7.981562], [5.425176, 0.0, 15.963124], [2.712588, 2.7155, 7.981562], [2.709676, 2.7155, 15.963124], [5.429544, 0.0, 3.990781], [5.426632, 0.0, 11.972343], [5.42372, 0.0, 19.953905], [2.714044, 2.7155, 3.990781], [2.711132, 2.7155, 11.972343], [2.70822, 2.7155, 19.953905], [2.710016, 5.382349, 1.995072], [2.707104, 5.382349, 9.976634], [2.704192, 5.382349, 17.958196], [0.004028, 2.666849, 1.995709], [0.001116, 2.666849, 9.977271], [-0.001796, 2.666849, 17.958833], [2.718072, 0.048651, 5.98649], [2.71516, 0.048651, 13.968052], [5.42406, 2.764151, 5.985853], [5.421148, 2.764151, 13.967415], [5.418236, 2.764151, 21.948977], [1.348593, 1.358948, 23.865497], [1.348593, 1.358948, 31.545871], [1.348593, 1.358948, 39.226245], [4.064093, 1.356552, 23.873281], [4.064093, 1.356552, 31.553655], [4.064093, 1.356552, 39.234029], [4.072101, 1.356552, 0.003892], [1.350891, 4.074448, 23.865497], [1.350891, 4.074448, 31.545871], [1.350891, 4.074448, 39.226245], [4.066391, 4.072052, 23.873281], [4.066391, 4.072052, 31.553655], [4.066391, 4.072052, 39.234029], [4.074399, 4.072052, 0.003892], [-0.002605, 0.000157, 25.789482], [-0.002605, 0.000157, 33.469856], [-0.002605, 0.000157, 41.15023], [2.702089, 2.715657, 25.789482], [2.702089, 2.715657, 33.469856], [2.702089, 2.715657, 41.15023], [1.348593, 1.358948, 27.713468], [1.348593, 1.358948, 35.393842], [1.348593, 1.358948, 43.074216], [4.064093, 1.356552, 27.705684], [4.064093, 1.356552, 35.386058], [4.064093, 1.356552, 43.066432], [1.350891, 4.074448, 27.713468], [1.350891, 4.074448, 35.393842], [1.350891, 4.074448, 43.074216], [4.066391, 4.072052, 27.705684], [4.066391, 4.072052, 35.386058], [4.066391, 4.072052, 43.066432], [5.417589, 5.430843, 21.949295], [5.417589, 5.430843, 29.629669], [5.417589, 5.430843, 37.310043], [5.417589, 5.430843, 44.990417], [2.712895, 2.715343, 29.629669], [2.712895, 2.715343, 37.310043], [2.712895, 2.715343, 44.990417], [5.422992, 0.0, 23.869389], [5.422992, 0.0, 31.549763], [5.422992, 0.0, 39.230137], [2.707492, 2.7155, 23.869389], [2.707492, 2.7155, 31.549763], [2.707492, 2.7155, 39.230137], [2.7155, 2.7155, 0.0], [5.422992, 0.0, 27.709576], [5.422992, 0.0, 35.38995], [5.422992, 0.0, 43.070324], [2.707492, 2.7155, 27.709576], [2.707492, 2.7155, 35.38995], [2.707492, 2.7155, 43.070324], [2.707422, 0.000475, 25.789482], [2.707422, 0.000475, 33.469856], [2.707422, 0.000475, 41.15023], [5.423062, 2.715975, 25.789482], [5.423062, 2.715975, 33.469856], [5.423062, 2.715975, 41.15023], [2.707562, 5.430525, 21.949295], [2.707562, 5.430525, 29.629669], [2.707562, 5.430525, 37.310043], [2.707562, 5.430525, 44.990417], [5.422922, 2.715025, 29.629669], [5.422922, 2.715025, 37.310043], [5.422922, 2.715025, 44.990417]]}, "structure_after_relaxing_A": {"symbols": ["O", "O", "O", "O", "O", "O", "O", "O", "O", "O", "O", "O", "O", "O", "O", "O", "O", "O", "O", "O", "O", "O", "O", "O", "O", "O", "O", "O", "O", "O", "O", "O", "O", "Ta", "Ta", "Ta", "Nb", "Nb", "Nb", "Nb", "Nb", "Ta", "Ta", "Ta", "Ag", "Ag", "Ag", "Ag", "Ag", "Ag", "Ag", "Ag", "Ag", "Ag", "Ag", "O", "O", "O", "O", "O", "O", "O", "O", "O", "O", "O", "O", "O", "O", "O", "O", "O", "O", "O", "O", "O", "O", "O", "O", "O", "O", "O", "O", "O", "O", "O", "O", "O", "O", "O", "O", "O", "O", "O", "Ge", "Ge", "Ge", "Ge", "Ge", "Ge", "Ge", "Ge", "Ge", "Ge", "Ge", "Ge", "Ge", "Pb", "Pb", "Pb", "Pb", "Pb", "Pb", "Pb", "Pb", "Pb", "Pb", "Pb", "Pb", "Pb"], "cell": [[5.431, 0.0, 0.0], [0.0, 5.431, 0.0], [-0.008008, 0.0, 46.910511]], "positions": [[1.400803, 1.382916, 46.856306], [1.06837, 1.643556, 7.830654], [1.058138, 1.645001, 15.82561], [3.783348, 1.072802, 8.131499], [3.766137, 1.058226, 16.076621], [1.352315, 4.029613, 46.855992], [1.641828, 4.358198, 7.831625], [1.636912, 4.355443, 15.84112], [4.356805, 3.787444, 8.13247], [4.357502, 3.776718, 16.110212], [0.157808, 0.024423, 2.037257], [0.196273, 0.051213, 9.97244], [0.127272, 0.069727, 17.953903], [2.55971, 2.744846, 1.98497], [2.511947, 2.766713, 9.981465], [2.558135, 2.721471, 17.963854], [1.068808, 1.626129, 4.12768], [1.066391, 1.642698, 12.12228], [1.064768, 1.645494, 20.085236], [3.782379, 1.04759, 3.860782], [3.782415, 1.071944, 11.821435], [3.774114, 1.071839, 19.862704], [1.640836, 4.347381, 4.12912], [1.639849, 4.359056, 12.123251], [1.637418, 4.366491, 19.962731], [4.372313, 3.769117, 3.862195], [4.355872, 3.788302, 11.822406], [4.340109, 3.803073, 19.882591], [5.220475, 5.373961, 6.008454], [5.22599, 5.379787, 13.972246], [2.900124, 2.662795, 5.976775], [2.910317, 2.664287, 13.963221], [2.785962, 2.734294, 21.955701], [0.005463, 0.011677, 0.13909], [5.428088, 0.0, 7.981562], [5.421409, -0.001217, 15.961944], [2.712588, 2.7155, 7.981562], [2.713255, 2.708572, 15.958825], [5.429734, -0.003628, 4.062297], [5.426632, 0.0, 11.972343], [5.42847, 0.007371, 19.95419], [2.724692, 2.710454, 3.941222], [2.711132, 2.7155, 11.972343], [2.701974, 2.717703, 19.948778], [2.723817, 5.413024, 1.941587], [2.707104, 5.382349, 9.976634], [2.708025, 5.394041, 17.944219], [0.00514, 2.707083, 1.941002], [0.001116, 2.666849, 9.977271], [-0.000989, 2.68803, 17.980294], [2.69657, 0.053647, 5.982125], [2.71516, 0.048651, 13.968052], [5.417547, 2.748918, 5.981845], [5.421148, 2.764151, 13.967415], [5.418923, 2.725841, 22.071573], [1.384309, 1.326473, 23.834537], [1.348593, 1.358948, 31.545871], [1.349643, 1.360212, 39.21536], [4.074636, 1.365763, 23.886308], [4.064093, 1.356552, 31.553655], [4.066665, 1.361814, 39.237994], [4.057994, 1.434055, 0.094105], [1.341921, 4.062493, 23.840836], [1.350891, 4.074448, 31.545871], [1.348966, 4.075927, 39.215659], [4.021866, 4.118361, 23.915281], [4.066391, 4.072052, 31.553655], [4.064064, 4.077975, 39.238276], [4.003691, 4.081528, 0.093121], [0.01845, 0.008472, 25.789798], [-0.002605, 0.000157, 33.469856], [0.016845, 0.007613, 41.137456], [2.681345, 2.709463, 25.790629], [2.702089, 2.715657, 33.469856], [2.681344, 2.722919, 41.142007], [1.345965, 1.362573, 27.726681], [1.348593, 1.358948, 35.393842], [1.344007, 1.370312, 43.09147], [4.064867, 1.356882, 27.700708], [4.064093, 1.356552, 35.386058], [4.06314, 1.362318, 43.031411], [1.351622, 4.075352, 27.720357], [1.350891, 4.074448, 35.393842], [1.353416, 4.088037, 43.091006], [4.069057, 4.071237, 27.694578], [4.066391, 4.072052, 35.386058], [4.068855, 4.07991, 43.030609], [5.375005, 5.395076, 21.9602], [5.412531, 5.429302, 29.630608], [5.417589, 5.430843, 37.310043], [5.372803, 5.443374, 44.943043], [2.718554, 2.717909, 29.630085], [2.712895, 2.715343, 37.310043], [2.771572, 2.731944, 44.965367], [5.420641, -0.001427, 23.865295], [5.422992, 0.0, 31.549763], [5.425522, 0.002217, 39.222563], [2.715416, 2.717942, 23.862199], [2.707492, 2.7155, 31.549763], [2.70536, 2.717437, 39.227613], [2.699709, 2.725517, 0.101143], [5.426509, 0.001044, 27.709043], [5.422992, 0.0, 35.38995], [5.417199, 0.005752, 43.050794], [2.706412, 2.715374, 27.708102], [2.707492, 2.7155, 35.38995], [2.713238, 2.720219, 43.073861], [2.712031, 0.000311, 25.815724], [2.707422, 0.000475, 33.469856], [2.709097, 0.000465, 41.132704], [5.426577, 2.714331, 25.767313], [5.423062, 2.715975, 33.469856], [5.423864, 2.716816, 41.13251], [2.707805, 5.434241, 22.149128], [2.708862, 5.430953, 29.63299], [2.707562, 5.430525, 37.310043], [2.701519, 5.430272, 44.937868], [5.423108, 2.715961, 29.623839], [5.422922, 2.715025, 37.310043], [5.41751, 2.718693, 44.936877]]}}, "run_times": ["r²SCAN relaxation of a strained layer in the DFT code, 4 runs (20 atoms): 38 to 71 s each on 16 vCPUs (AMD EPYC, Intel Xeon).", "r²SCAN bands and permittivity of a strained layer in the DFT code, 2 runs (20 atoms): 80 to 84 s each on 16 vCPUs (AMD EPYC).", "r²SCAN, HSE06, dielectric-dependent hybrid and spin–orbit levels of a strained layer in the DFT code, 2 runs (20 atoms): 87 to 175 s each on 16 vCPUs (AMD EPYC, Intel Xeon).", "r²SCAN relaxation of the superlattice (120 atoms): 252 s on 16 vCPUs (AMD EPYC)."]}